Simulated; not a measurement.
{"formula": "YZrNi10", "space_group": "Pmmm", "property": "relaxed structure and formation energy", "method": {"name": "r²SCAN", "program": "dft", "known_error": "On magnetic metals in our tests, it missed measured formation enthalpies by 0.08 eV per atom and volumes by 2% on average. Its competing phases and elements may have used any of our builds. Put on one zero, their energies agreed within 0.13 meV per atom in nine of ten, but about one magnetic run in fifty ended in another state."}, "notes": ["A learned potential took the relaxation's first steps, and DFT finished it. No distortion of lower symmetry was looked for, except any that an order of spins or orbitals brings, so the crystal may be unstable against one.", "The hull is built from a list of measured and predicted phases of these elements, in the same method. Most of those were relaxed by a learned potential and then loosely by DFT, which in a few left the potential's cell as it was.", "In our tests the cohesive energies of 22 transition metals missed by 0.4 eV per atom on average, and a compound carries its elements' errors in proportion.", "The states at the Fermi level are averaged over about 0.1 eV.", "A label such as Ni1 counts that element's sites, in the structure's order.", "The formation energy is relative to hcp Y (ferromagnetic in r²SCAN, unlike the real metal; the moments lower that metal by about 40 meV per Y atom), ω-Zr (lower in r²SCAN than its usual form) and ferromagnetic fcc Ni.", "Our list of phases has no other structure of this formula, so none was compared."], "caution": "Some of these results are doubtful; see the notes after them.", "structure": {"cell": {"a": 3.916, "b": 4.767, "c": 8.269}, "sites": [["Y", "1a", 0, 0, 0], ["Zr", "1g", 0, 0.5, 0.5], ["Ni", "1d", 0.5, 0, 0.5], ["Ni", "1f", 0.5, 0.5, 0], ["Ni", "2q", 0, 0, 0.3399], ["Ni", "2r", 0, 0.5, 0.175], ["Ni", "4v", 0.5, 0.2533, 0.2559]], "relaxed_in": "r²SCAN", "before_relaxation": {"source": "a calculated one, made by putting other elements into a structure from the Materials Project or the Crystallography Open Database and relaxing it with the learned potential PET-OMat", "space_group": "Pmmm", "cell": {"a": 3.949, "b": 4.791, "c": 8.318}, "sites": [["Y", "1a", 0, 0, 0], ["Zr", "1g", 0, 0.5, 0.5], ["Ni", "1d", 0.5, 0, 0.5], ["Ni", "1f", 0.5, 0.5, 0], ["Ni", "2q", 0, 0, 0.3394], ["Ni", "2r", 0, 0.5, 0.1744], ["Ni", "4v", 0.5, 0.2533, 0.2556]]}}, "values": {"formation_energy_eV_per_atom": -0.282, "energy_above_hull_meV_per_atom": 15, "cohesive_energy_eV_per_atom": 4.98, "band_gap_eV": 0.0, "states_at_fermi_level_per_eV_per_atom": 0.71, "unenhanced_sommerfeld_coefficient_mJ_per_K2_per_mol_of_atoms": 1.67, "density_g_per_cm3": 8.25, "volume_Å3_per_atom": 12.86, "magnetic_order": "ferromagnetic", "kind_of_order_is_decided_in_this_method": true, "net_moment_μB_per_formula_unit": 3.42, "dimensions_of_bonding": 3, "is_polar": false, "nearest_neighbours_Å": {"Ni–Ni": 2.35, "Zr–Ni": 2.69, "Y–Ni": 2.79}, "neighbours": {"Y": "18 Ni at 2.79 to 3.13 Å", "Zr": "18 Ni at 2.69 to 3.08 Å", "Ni1": "8 Ni (4 at 2.35 and 4 at 2.36 Å) and 4 Zr at 3.08 Å [icosahedron]", "Ni2": "8 Ni (4 at 2.42 and 4 at 2.43 Å) and 4 Y at 3.08 Å [icosahedron]", "Ni3": "9 Ni at 2.36 to 2.75 Å, 2 Zr at 2.73 Å and 1 Y at 2.81 Å", "Ni4": "9 Ni (6 at 2.38 to 2.43 and 3 at 2.75 to 2.90 Å), 1 Zr at 2.69 Å and 2 Y at 2.79 Å", "Ni5": "8 Ni at 2.35 to 2.42 Å, 2 Zr at 3.05 Å and 2 Y at 3.13 Å [icosahedron]"}, "shortest_distances_of_other_pairs_Å": {"Y–Y": 3.92, "Zr–Zr": 3.92}, "lowest_mixture_of_other_formulas": [{"formula": "YNi5", "space_group": "P6/mmm", "share_of_atoms": 0.5, "formation_energy_eV_per_atom": -0.292, "structure_is_from": "the Materials Project"}, {"formula": "ZrNi5", "space_group": "F-43m", "share_of_atoms": 0.5, "formation_energy_eV_per_atom": -0.302, "structure_is_from": "the Materials Project"}], "energy_above_that_mixture_meV_per_atom": 15}, "notes_on_the_results": {"notes": ["The relaxed crystal is itself among the listed phases, one from Alexandria.", "DFT often gives a metal weak moments that the real one lacks, so this one's may not be real."]}, "run_times": {"relaxation_and_ground_state": ["The learned potential PET-OMat, first guess at the structure, which DFT may not use (12 atoms): 8 s on 4 vCPUs (AMD EPYC).", "r²SCAN single point, 13 runs (12 atoms): from 15 s (210 k-points, light settings) to 30 s (210 k-points, spin-polarised, light settings) on 4 vCPUs (AMD EPYC), summing to 5.6 min.", "r²SCAN single point (12 atoms, 576 k-points, spin-polarised): 27 s on 16 vCPUs (AMD EPYC).", "r²SCAN relaxation, 2 runs (12 atoms): 18 s (252 k-points, spin-polarised, 4 steps) and 27 s (576 k-points, 8 steps) on 16 vCPUs (AMD EPYC).", "r²SCAN single point, 2 runs (12 atoms, 210 k-points, spin-polarised, light settings): 82 to 97 s each on 4 vCPUs (AMD EPYC).", "r²SCAN single point with band energies (12 atoms, 576 k-points, bands at 254 k-points, spin-polarised): 40 s on 16 vCPUs (AMD EPYC).", "Together these used 65 vCPU-minutes."]}}